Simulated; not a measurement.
{"formula": "HoPO4", "space_group": "I4_1/amd", "property": "relaxed structure and ground state", "method": {"name": "r²SCAN+D3", "program": "our DFT code", "in_general": "The crystal is relaxed with density functional theory in our DFT code, a plane-wave PAW code, using r²SCAN+D3, with spin. That is r²SCAN, a meta-GGA functional, with the D3(BJ) correction for dispersion forces. DFT starts from a learned potential's guess (PET-MAD or PET-OMat) where that lies near the starting structure, and from the starting structure too where the guess goes far. A few collinear magnetic orders are tried wherever a moment survives, and the relaxation keeps the starting symmetry unless such an order lowers it. All this is at 0 K, for perfectly ordered crystals, without zero-point energy, spin–orbit coupling or a Hubbard U. D3 adds an attraction between pairs of atoms, whose strength goes by their elements and their numbers of neighbours. It is used with Becke–Johnson damping and without its three-body term. D4 has one, but its pair terms differ too, since they depend on charges and have other fitted numbers. In the binding between layers, chains or molecules, that difference outweighed the triples in about half of 38 crystals that we compared. For some elements the pairs' strength can change abruptly with the number of neighbours, which put steps of up to 75 meV per atom in the energies of their measured crystals as we scaled the cells. Such steps turned up with Cr, Mn, Fe, Co, Ni, Ge, Mo, Tc, Ru, Pd, In, Sn, W, Re, Tl and Pb, though seldom with some of them.", "caveats": ["Holding 4f in the core leaves false steps in formation energy. Beyond La's own error against measurement, our sesquioxides in plain r²SCAN are bound too weakly by 0.4 eV for each Pr, 0.25 for Nd and 0.1 for Sm, and too strongly by up to 0.1 for Tb to Er and 0.2 for Tm.", "The steps are smaller in alloys. The energy above competing phases mostly cancels these steps. A frozen 4f shell overstates the lanthanides' contraction. In our r²SCAN tests against measured cells, insulators' volumes were typically 2% too large with Pr or Nd and 1 to 2% too small with Dy to Tm, against 0.5% too large with Y, La or Lu.", "Our PAW files hold the 4f electrons of Ho in the core, as those of a trivalent ion, so its 4f moments and levels are left out unless a method treats that shell by name."]}, "notes": ["Ho is calculated as trivalent, with its 4f electrons held in the core, so their moment and levels are left out. Its PAW file is pslibrary's, regenerated by Quantum ESPRESSO 7.5's atomic code with an added f projector that was set by agreement with VASP.", "Holding 4f in the core leaves false steps in formation energy. Beyond La's own error against measurement, our sesquioxides in plain r²SCAN are bound too weakly by 0.4 eV for each Pr, 0.25 for Nd and 0.1 for Sm, and too strongly by up to 0.1 for Tb to Er and 0.2 for Tm. Gd's and Lu's, with 4f in the valence, are 0.15 and 0.2 too weak on that scale. The steps are smaller in alloys. The energy above competing phases mostly cancels these steps. A frozen 4f shell overstates the lanthanides' contraction. In our r²SCAN tests against measured cells, insulators' volumes were typically 2% too large with Pr or Nd and 1 to 2% too small with Dy to Tm, against 0.5% too large with Y, La or Lu."], "structure": {"origin_choice": 2, "cell": {"a": 6.839, "c": 5.984}, "sites": [["Ho", "4a", 0, 0.75, 0.125], ["P", "4b", 0, 0.25, 0.375], ["O", "16h", 0, 0.0741, 0.2146]], "relaxed_in": "r²SCAN+D3", "starting_structure": "a measured one from the Crystallography Open Database", "before_relaxation": {"space_group": "I4_1/amd", "origin_choice": 2, "cell": {"a": 6.877, "c": 6.018}, "sites": [["Ho", "4a", 0, 0.75, 0.125], ["P", "4b", 0, 0.25, 0.375], ["O", "16h", 0, 0.0757, 0.2165]]}}, "values": {"volume_Å3_per_atom": 11.66, "density_g_per_cm3": 6.17, "formation_energy_eV_per_atom": -3.37, "band_gap_eV": 6.92, "least_direct_gap_eV": 6.98, "magnetic_order_without_4f_moments": "none"}, "measured": ["Measured at an unlisted temperature: a = 6.877 Å and c = 6.018 Å (Ni et al., American Mineralogist 80, 21, 1995; COD 9001657). The relaxed volume is 1.7% smaller. In the measured cell, the relaxed fractional coordinates put every atom within 0.02 Å of its measured place."], "notes_on_the_results": {"notes": ["Relaxed HoPO₄: space group I4_1/amd, 12 atoms in the primitive cell, 11.66 Å³ per atom, 6.17 g/cm³", "Neighbours: Ho has 8 O (4 at 2.28 and 4 at 2.36 Å) [distorted HoO₈ triangular dodecahedron]. P has 4 O at 1.54 Å. O has 1 P at 1.54 Å and 2 Ho at 2.28 and 2.36 Å. The shortest Ho–Ho distance is 3.73 Å.", "Formation energy: −3.370 eV per atom, from hcp Ho (space group P6_3/mmc, with weak ferromagnetic 5d moments in r²SCAN+D3), black P (space group Cmce; measured enthalpies start from red P or else from white P, which lies higher) and O₂ molecules.", "Magnetism: no moments survive from a start with parallel spins. Ho's 4f moment is left out, since its 4f electrons are held in the core.", "Band gap (r²SCAN+D3): 6.92 eV, indirect, from Γ to a point near k = (0.34, 0.34, 0). The least direct gap is 6.98 eV, at Γ. Here k is in the reciprocal axes of the conventional cell."]}, "run_times": {"this_calculation": ["Our DFT code, r²SCAN+D3 single point, 2 runs (12 atoms): 12 s (4×4×4 k-mesh, spin-polarised) and 13 s (256 k-points) on 4 vCPUs (Intel Xeon).", "Our DFT code, r²SCAN+D3 relaxation (12 atoms, 4×4×4 k-mesh, 6 steps): 20 s on 4 vCPUs (Intel Xeon).", "Our DFT code, r²SCAN+D3 single point with band energies, 2 runs (12 atoms, 4×4×4 k-mesh): 12 s (bands at 10 k-points) and 13 s (bands at 51 k-points) on 4 vCPUs (Intel Xeon).", "s-dftd3, D3 dispersion energies at several volumes (12 atoms): 1 s on 4 vCPUs (Intel Xeon).", "Together these used 4.7 vCPU-minutes."]}}